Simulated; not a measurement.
{"formula": "MoMnP", "space_group": "P-62m", "property": "relaxed structure and formation energy", "method": {"name": "r²SCAN", "program": "dft", "known_error": "On magnetic metals in our tests, it missed measured formation enthalpies by 0.08 eV per atom and volumes by 2% on average. Its competing phases and elements may have used any of our builds. Put on one zero, their energies agreed within 0.13 meV per atom in nine of ten, but about one magnetic run in fifty ended in another state."}, "notes": ["A learned potential took the relaxation's first steps, and DFT finished it. No distortion of lower symmetry was looked for, except any that an order of spins or orbitals brings, so the crystal may be unstable against one.", "The hull is built from a list of measured and predicted phases of these elements, in the same method. Most of those were relaxed by a learned potential and then loosely by DFT, which in a few left the potential's cell as it was.", "In our tests the cohesive energies of 22 transition metals missed by 0.4 eV per atom on average, and a compound carries its elements' errors in proportion.", "The states at the Fermi level are averaged over about 0.1 eV.", "A label such as P1 counts that element's sites, in the structure's order.", "The formation energy is relative to bcc Mo, antiferromagnetic δ-Mn (lower in r²SCAN than its usual form) and black P (measured enthalpies usually start from red P or else from white P, which lies higher).", "r²SCAN can give a metal moments that are too large, or that the real one lacks, and can choose the wrong order."], "caution": "Some of these results are doubtful; see the notes after them.", "structure": {"cell": {"a": 6.039, "c": 3.64}, "sites": [["Mo", "3f", 0.4093, 0, 0], ["Mn", "3g", 0.7515, 0, 0.5], ["P", "1a", 0, 0, 0], ["P", "2d", "1/3", "2/3", 0.5]], "relaxed_in": "r²SCAN", "before_relaxation": {"source": "a calculated one from the Alexandria database", "space_group": "P-62m", "cell": {"a": 5.842, "c": 3.784}, "sites": [["Mo", "3f", 0.4223, 0, 0], ["Mn", "3g", 0.7541, 0, 0.5], ["P", "1a", 0, 0, 0], ["P", "2d", "1/3", "2/3", 0.5]]}}, "values": {"formation_energy_eV_per_atom": -0.493, "energy_above_hull_meV_per_atom": 21, "cohesive_energy_eV_per_atom": 4.57, "band_gap_eV": 0.0, "states_at_fermi_level_per_eV_per_atom": 0.45, "unenhanced_sommerfeld_coefficient_mJ_per_K2_per_mol_of_atoms": 1.05, "density_g_per_cm3": 7.88, "volume_Å3_per_atom": 12.77, "magnetic_order": "antiferromagnetic", "kind_of_order_is_decided_in_this_method": true, "net_moment_μB_per_formula_unit": 0.0, "dimensions_of_bonding": 3, "is_polar": false, "nearest_neighbours_Å": {"Mn–P": 2.31, "Mo–P": 2.47}, "neighbours": {"Mo": "5 P (1 at 2.47 and 4 at 2.58 Å), 6 Mn (2 at 2.75 and 4 at 2.82 Å) and 4 Mo at 3.17 Å", "Mn": "4 P (2 at 2.31 and 2 at 2.36 Å), 2 Mn at 2.60 Å and 6 Mo (2 at 2.75 and 4 at 2.82 Å) [MnP₄ tetrahedron, angles 98 to 115°]", "P1": "6 Mn at 2.36 Å and 3 Mo at 2.47 Å [PMn₆Mo₃ tricapped trigonal prism]", "P2": "3 Mn at 2.31 Å and 6 Mo at 2.58 Å [PMn₃Mo₆ tricapped trigonal prism]"}, "lowest_mixture_of_other_formulas": [{"formula": "Mn2P", "space_group": "Pnma", "share_of_atoms": 0.5, "formation_energy_eV_per_atom": -0.553, "structure_is_by_analogy": true}, {"formula": "Mo3P", "space_group": "I-42m", "share_of_atoms": 0.333, "formation_energy_eV_per_atom": -0.357, "structure_is_from": "the Materials Project"}, {"formula": "MoP", "space_group": "P-6m2", "share_of_atoms": 0.167, "formation_energy_eV_per_atom": -0.709, "structure_is_from": "the Materials Project"}], "energy_above_that_mixture_meV_per_atom": 21}, "notes_on_the_results": {"notes": ["Through its 5 P, Mo shares edges with 6 Mo and 6 Mn, and corners with 10 Mo (Mo–P–Mo 120 to 139°) and 6 Mn. Through its 4 P, Mn shares edges with 6 Mo and 2 Mn, and corners with 6 Mo and 10 Mn (Mn–P–Mn 101 to 143°).", "Another structure of this formula, one built by analogy with a form of MoFeP, in space group Pnma, lies 12 meV per atom below the crystal. That structure has a formation energy of −0.504 eV per atom and 12.7 Å³ per atom, and is listed with 12 atoms in its primitive cell. On its own mesh of k-points, that structure's gap is zero in r²SCAN (a full calculation may find another magnetic order, and a gap that differs by about 1 eV).", "The Mn₂P in the mixture lies 18 meV per atom below a measured form, which is in space group P-62m (COD 1539073).", "The relaxed crystal is itself among the listed phases, one built by analogy with a form of MoNiP.", "A non-collinear magnetic order, of which none was calculated, is likely to be lower.", "In its magnetic order, a distortion strains the crystal by up to 0.4% and shifts atoms by up to 0.02 Å, which is averaged out in the structure that is given."]}, "run_times": {"relaxation_and_ground_state": ["The learned potential PET-OMat, first guess at the structure, which DFT may not use (9 atoms): 10 s on 4 vCPUs (AMD EPYC).", "r²SCAN single point, 9 runs (9 atoms): from 12 s (539 k-points, light settings) to 47 s (1,134 k-points, spin-polarised) on 4 vCPUs (Intel Xeon), summing to 3.5 min.", "r²SCAN single point, 14 runs (spin-polarised): from 9 s (9 atoms, 539 k-points, light settings) to 51 s (18 atoms, 264 k-points, light settings) on 16 vCPUs, summing to 6.1 min.", "r²SCAN relaxation, 4 runs (spin-polarised): from 20 s (18 atoms, 180 k-points, 6 steps) to 28 s (9 atoms, 490 k-points, 7 steps) on 16 vCPUs, summing to 91 s.", "r²SCAN single point with band energies (18 atoms, 392 k-points, bands at 193 k-points, spin-polarised): 53 s on 16 vCPUs (AMD EPYC).", "Together these used 2.5 vCPU-hours."]}}